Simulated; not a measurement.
{"formula": "Al4SiC4", "space_group": "P6_3mc", "property": "orbital make-up of the electronic states", "method": {"name": "r²SCAN, with Löwdin's projections of the states", "program": "our DFT code", "known_error": "In our tests on 61 crystals, our DFT code and VASP agreed within 0.05 eV on a centre and 1 point on a share nine times in ten, but another choice of orbitals often changes a share by 10 to 60% of itself, and typically moves a centre by 0.1 eV, or by 0.3 for an early metal's d and 0.7 for a metal's p."}, "notes": ["Our DFT code projects the states on free atoms' orbitals, made orthogonal by Löwdin's method, and our own script averages over energy, so counts and shares are approximate.", "A shell's centre is the mean energy of the middle 80% of its filled states, over all its element's atoms, and its marks are the means around their 10% and 90% points. Its count includes its share of the bonds, so a formally empty shell has one too.", "Energies are from the valence-band top, and states are counted down to −17 eV. A shell may have gaps between its marks, so its centre is a mean and needn't be a level. Weight in a distant band can pull a mark far out, and the centre too.", "The shares of the highest filled and the lowest empty state are means over any states that are degenerate with them. Those within 0.3 eV can differ, since a flatter band nearby can outweigh that state.", "The remaining notes are on the crystal's structure and ground state.", "The gap in r²SCAN is typically 20 to 30% too narrow, by our tests."], "caution": "Some of these results are doubtful; see the notes after them.", "structure": {"cell": {"a": 3.276, "c": 21.687}, "sites": [["Al", "2a", 0, 0, 0], ["Al", "2b", "1/3", "2/3", 0.0849], ["Al", "2b", "1/3", "2/3", 0.3035], ["Al", "2b", "1/3", "2/3", 0.8956], ["Si", "2a", 0, 0, 0.1858], ["C", "2a", 0, 0, 0.1], ["C", "2a", 0, 0, 0.3488], ["C", "2b", "1/3", "2/3", 0.2132], ["C", "2b", "1/3", "2/3", 0.9836]], "relaxed_in": "r²SCAN", "starting_structure": "a measured one from the Crystallography Open Database"}, "values": {"filled_shells": {"Al 3p": {"electrons_per_atom": 1.5, "centre_eV": null, "lower_mark_eV": null, "upper_mark_eV": -1.7}, "Si 3p": {"electrons_per_atom": 2.0, "centre_eV": null, "lower_mark_eV": null, "upper_mark_eV": -2.1}, "C 2p": {"electrons_per_atom": 3.9, "centre_eV": -3.21, "lower_mark_eV": -6.6, "upper_mark_eV": -0.9}}, "shares_within_0.3_eV_of_the_valence_band_top_percent": {"C 2p": 91, "Al 3p": 5, "the rest": 4}, "shares_within_0.3_eV_of_the_conduction_band_bottom_percent": {"Al 3p": 47, "C 2p": 6, "Si 3p": 1, "the rest": 46}, "shares_of_the_highest_filled_state_percent": {"C 2p": 94, "Al 3p": 2, "the rest": 4}, "shares_of_the_lowest_empty_state_percent": {"Al 3p": 49, "C 2p": 3, "the rest": 48}}, "ground_state": {"method": "r²SCAN", "program": "our DFT code", "energy_above_hull_meV_per_atom": 51, "magnetic_order": "none"}, "notes_on_the_results": {"notes": ["Part of Al 3p lies far down, among the s bands, which pull its lower mark down to −12.9 eV, and can pull its centre too, which comes out at −6.74 eV, so neither is given as a value.", "Part of Si 3p lies far down, among the s bands, which pull its lower mark down to −12.3 eV, and can pull its centre too, which comes out at −6.13 eV, so neither is given as a value.", "The rest of the states lies in shells that aren't named, such as most elements' outer s, or in no orbital, as between the atoms. At the conduction-band bottom it is so large that the named shells are a poor description.", "The remaining notes are on the crystal's structure and ground state.", "Learned potentials relaxed some other structures of this formula and put them higher, and DFT didn't calculate them, so one may still be lower."]}, "run_times": {"this_property": ["Our DFT code, r²SCAN single point with density of states (18 atoms, 243 k-points, 1,200-point k-mesh for the density of states): 20 s on 16 vCPUs (AMD EPYC)."]}}